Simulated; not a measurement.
{"formula": "LiPuIr", "space_group": "P4/nmm", "property": "Bader charges", "method": {"name": "r²SCAN, with Bader's analysis of the density", "program": "our DFT code", "known_error": "In our tests on over 100 crystals, our DFT code's and VASP's mean charges of an element differed by 0.01 e in the median, and by about 0.3 e at most, in perchlorates, where our DFT code's match a calculation with all the electrons."}, "notes": ["Sites are numbered by element in the order of the structure's list, and are given only where an element's atoms differ by 0.05 e or more.", "A range is over the atoms of one site, which the magnetic order or its distortion makes unlike.", "A Bader charge is not an oxidation state: in a salt it's usually smaller, and in an alloy it also counts how the atoms share the space.", "Our own script averages the atoms' charges, and gives any maximum of the density on a bond between two like atoms of a non-metal or metalloid to those atoms.", "Electrons between the atoms, as in an electride, count as an atom's unless the density has a maximum there.", "The values leave out spin–orbit coupling.", "The remaining notes are on the crystal's structure and ground state.", "A partly filled 5f shell has several states in r²SCAN, and a calculation can end in one that is up to 0.1 eV per atom above the lowest, with another gap and another ranking of the magnetic orders. In our tests, r²SCAN's volumes for metals with moments on plutonium ran from 6% too small to 10% too large.", "The ground state's moments on plutonium are the spins alone, without the orbital moments that spin–orbit coupling brings. The real moments on plutonium, and their order, may be quite different, and in many such metals they vanish.", "DFT can miss strong correlation in the 5f bands of plutonium, so the real states at the Fermi level may be quite different.", "r²SCAN can give a metal moments that are too large, or that the real one lacks, and can choose the wrong order."], "caution": "The crystal's structure or ground state is in some doubt; see the notes after the results.", "structure": {"origin_choice": 2, "cell": {"a": 3.892, "c": 7.567}, "sites": [["Li", "2a", 0.75, 0.25, 0], ["Pu", "2c", 0.25, 0.25, 0.3367], ["Ir", "2c", 0.25, 0.25, 0.7287]], "relaxed_in": "r²SCAN", "starting_structure": "a calculated one from the Alexandria database"}, "values": {"mean_charges_e": {"Li": 0.84, "Pu": 1.14, "Ir": -1.99}, "charges_of_unlike_sites_e": {"Ir": {"from": -2.03, "to": -1.94}}, "mean_basin_volumes_Å3": {"Li": 3.6, "Pu": 21.7, "Ir": 32.0}}, "ground_state": {"method": "r²SCAN", "program": "our DFT code", "energy_above_hull_meV_per_atom": 0, "magnetic_order": "antiferromagnetic"}, "notes_on_the_results": {"notes": ["The remaining notes are on the crystal's structure and ground state.", "A distortion to a lower symmetry strains the crystal by up to 0.5% and shifts atoms by up to 0.08 Å, which is averaged out in the structure that is given."]}, "run_times": {"this_property": ["Our DFT code, r²SCAN single point with Bader charges (12 atoms, 392 k-points, spin-polarised): 75 s on 16 vCPUs (AMD EPYC)."]}}